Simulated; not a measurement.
{"formula": "Na2BSO4F3", "space_group": "P-1", "property": "effective masses", "method": {"name": "r²SCAN without spin–orbit coupling or phonons, as the bare bands' conductivity masses, averaged over each edge's carriers at 300 K", "program": "The DFT code and BoltzTraP2 26.3.1", "known_error": "We have no test on bands as narrow as its holes', whose masses depend strongly on the functional, and whose real carriers often hop as small polarons, while in our tests the electrons' masses of 12 semiconductors were 8% off HSE06's."}, "notes": ["A carrier's mass is the harmonic mean over directions.", "The distance to the next band is the least at one k-point, among the states within 0.1 eV of the edge.", "A density-of-states mass gives the effective density of states at 300 K, and can lie under the conductivity mass where a band isn't parabolic.", "Values are capped at 50 mₑ. A heavier mass is only rough, and the interpolation's noise can make it far too light.", "Coordinates of k are in the reciprocal axes of the conventional cell.", "The remaining notes are on the crystal's structure and ground state.", "The gap in r²SCAN is typically 20 to 30% too narrow, by our tests."], "structure": {"cell": {"a": 6.567, "b": 6.574, "c": 6.594, "alpha": 83.92, "beta": 66.82, "gamma": 83.27}, "sites": [["Na", "2i", 0.2386, 0.4155, 0.2644], ["Na", "2i", 0.2263, 0.8488, 0.8895], ["B", "2i", 0.3395, 0.8848, 0.3562], ["S", "2i", 0.269, 0.354, 0.775], ["O", "2i", 0.1487, 0.2022, 0.9467], ["O", "2i", 0.1437, 0.4504, 0.6462], ["O", "2i", 0.3501, 0.5031, 0.8702], ["O", "2i", 0.4745, 0.2391, 0.6042], ["F", "2i", 0.1778, 0.9196, 0.5633], ["F", "2i", 0.2593, 0.7812, 0.2316], ["F", "2i", 0.4103, 0.0737, 0.2405]], "relaxed_in": "r²SCAN", "starting_structure": "a calculated one from the Materials Project"}, "values": {"electron_mass_mₑ": 0.59, "electron_masses_by_direction_mₑ": {"at 2° from the normal to the ab plane": 0.58, "at 17° from [110]": 0.59, "at 17° from [1−10]": 0.6}, "electron_density_of_states_mass_mₑ": 0.58, "effective_density_of_conduction_states_at_300_K_per_cm3": 1.1e+19, "conduction_bottom_at": "Γ", "distance_to_the_next_conduction_band_eV": 2.29, "hole_mass_mₑ": "over 50", "hole_masses_by_direction_mₑ": {"at 9° from a": 32, "at 8° from the normal to the ab plane": "over 50", "at 8° from the normal to the ac plane": "over 50"}, "hole_density_of_states_mass_mₑ": 27, "effective_density_of_valence_states_at_300_K_per_cm3": 3.5e+21, "valence_top_at": "zone-boundary point k = (0.5, 0.5, 0.5)", "distance_to_the_next_valence_band_eV": 0.0}, "ground_state": {"method": "r²SCAN", "program": "dft", "energy_above_hull_meV_per_atom": 0, "magnetic_order": "none"}, "notes_on_the_results": {"notes": ["Holes, whose edge lies at the zone-boundary point k = (0.5, 0.5, 0.5): 31.7 mₑ at 9° from a, 69 at 8° from the normal to the ab plane and 200 at 8° from the normal to the ac plane, with a harmonic mean of 59. Their density-of-states mass, with all bands and valleys, is 26.7 mₑ. At the edge's own wavevector, the next band lies 0.14 eV lower. Among the states within 0.1 eV of the edge, that vertical distance falls to zero."]}, "run_times": {"this_property": ["r²SCAN single point with band energies, 5 runs (22 atoms, 48 k-points): from 13 s to 22 s (both of those: bands at 320 k-points) on 16 vCPUs (AMD EPYC), summing to 81 s.", "r²SCAN single point with band energies (22 atoms, 48 k-points, bands at 1 k-point): 12 s on 4 vCPUs (AMD EPYC).", "BoltzTraP2, band interpolation and Boltzmann transport (22 atoms, 5 bands, 525 irreducible k-points): 7 s on 4 vCPUs (AMD EPYC).", "Together these used 23 vCPU-minutes."]}}